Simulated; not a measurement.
{"property": "capture of carriers at a defect's level", "host": "SiGe, ordered as zinc blende (the real alloy is random)", "formula": "SiGe", "space_group": "F-43m", "defect": "Co on a site of Si", "symbol": "Co_Si", "level": "(0/-1)", "series": ["Capture at the levels of Co_Si in SiGe, ordered as zinc blende (the real alloy is random)", "Capture at the (0/-1) level of Co_Si in SiGe, ordered as zinc blende (the real alloy is random), alone and with a neighbouring defect", "Capture at the (0/-1) level of defects on a site of Si in SiGe, ordered as zinc blende (the real alloy is random)", "Capture at the (0/-1) level of Co on a group-IV site, in several hosts"], "method": "Every value is calculated by DFT, and not measured, in our plane-wave PAW DFT code. Each is under its method's name: the screened hybrid HSE06; DD-r²SCAN, which is r²SCAN with a share of 1/ε∞ = 0.081 of unscreened exact exchange; the middle-range hybrid HISS; or plain r²SCAN, whose gap is too narrow. The cell has 216 sites, on r²SCAN's lattice, with a shifted 2×2×2 k-mesh and smooth cutoffs centred on 390 eV (HSE06 and HISS) and 510 eV (DD-r²SCAN and r²SCAN). The defect's runs and the band edges take large frozen cores for Ge. Each charge's start came from a search of many sites, shapes and spins in r²SCAN and HSE06. HSE06 relaxed those starts. To find two states that a downhill path joins, one charge's structure is then given the other charge and relaxed. Each method relaxed both states at those spins, and followed each along the line through the minima, with closed shells kept unpolarised. Lower electronic states were searched for at both minima's structures, and not at the other points. The points take a looser SCF tolerance than the default, which moved a test's energy by under 0.2 meV. Where the carrier leaves its orbital on the defect, the difference of the two curves is extended as a straight line. Levels have Kumagai and Oba's correction (Phys. Rev. B 89, 195205), and count from that method's own band edges. Cross-sections follow Alkauskas, Yan and Van de Walle (Phys. Rev. B 90, 075202), on each method's anharmonic curves. All take HSE06's electron–phonon coupling with the bands within 26 meV of the edge, uncorrected for the cell's charge, and a point charge's Sommerfeld factor at HSE06's harmonic mean mass. That analysis is by our own code. There is no spin–orbit coupling, dispersion term, vibrational entropy or narrowing of the gap by vibrations.", "lab_check": {"result": "This kind missed most of the marks that were set before it was compared with measurements. Only its levels passed. The figures are HSE06's, mostly for Si, Ge and GaN, and no gate oxide or silicon nitride was checked.", "levels": "Passed in HSE06 and DD-r²SCAN, and missed in the other two. 55 of 57 were found, and missed by 0.13 eV on average (10% of the gap), and by up to 0.67. DD-r²SCAN's missed by 0.13, HISS's by 0.18 and r²SCAN's by 0.28. Differences within a host missed by 0.14 eV, which is 90% of their mean size, though those over 0.2 eV had the right sign in 93% of pairs. The only three in oxides (Ga₂O₃ and ZnO) were all about 0.4 eV too shallow (34 to 71% of their depth). HSE06's gaps of GaN and AlN are 8% too narrow, and the other hybrids' 5 to 16% too wide. Oxides' gaps may be further off.", "relaxation_energies": "Missed. 20 were too large by 0.17 eV on average (53% of the measured mean), as an offset and not a factor, and the other hybrids' were larger still. In GaN about 0.07 eV of that comes from how the measured ones are defined. Changes within a host were good to 28%, and those over 0.1 eV had the right sign in 96% of pairs. Ten phonon energies were 37% too low, largely as they leave out the ions beyond the cell.", "light": "Missed. All 16 energies were too low, by 0.45 eV on average (17%; DD-r²SCAN's missed by 12% and HISS's by 11%) and by up to 1.3 in ZnO, though changes over 0.2 eV within a host all had the right sign. Ten widths in GaN were within 11% on average, but their order was unreliable.", "cross_sections": "Missed badly. 30 of 44 got a value. The 16 that release under three times their relaxation energy were off by a median factor of 10, and by up to 10⁵. The other 14 were off by a median factor of about 6,000, and by up to 10¹⁰ or more, nearly all too low, as were all 7 at attractive centres.", "barriers": "Missed. The cross-sections' own had a value for only 11, which missed by 0.02 eV on average, or as much as their size. Of the 16 classical barriers on the curves, 8 were under 0.1 eV, and the rest were 0.12 to 2.3 eV. So a high barrier or a small cross-section here doesn't show that the real capture is slow."}, "known_error": "A random sample, of 69 levels of 25 defects, was repeated in HSE06 in a cell about twice as large, at one k-point. In gaps over 2 eV the levels moved by 0.3% of the gap on average, the relaxation energies by 1.5% of their mean and the barriers by 5% of theirs. In narrower gaps those were 1.3%, 7% and 27%, the last mostly in a few cases. Cross-sections typically moved under twofold, but at worst by over 10⁵ (in Ge). By the later, fuller set of those repeats, about one in nine distances between the minima, and one in seven Huang–Rhys factors, moved by 10% or more. Searching 26 crossings in all coordinates changed their barriers by about 20% of their mean, and lowered 5 by over 0.1 eV. In a small cell, VASP's HSE06 repeated 172 sums of the two relaxation energies to 0.3% of their mean in the wider gaps, and to 0.5% in the narrower. In one more it ended in another electronic state, and was 55% higher. A barrier that rests on an extended curve is rough. Searching 47 defects again, with three times the random moves, found a state that was over 0.1 eV lower at 5 of their 154 stable charges (3%), all in oxides.", "definitions": "Q is the mass-weighted distance along the straight line from the higher charge's minimum (x = 0) to the lower's (x = 1). A charge's relaxation energy is its energy at the other's structure above its own minimum. Its phonon energy is from the cell's curvature along Q about that minimum, and its Huang–Rhys factor counts the phonons in its relaxation. A barrier on the curves is the least classical energy at which the two states meet, with the carrier at its band's edge. Tunnelling or a crossing off the line can make a real activation energy far lower, and a repulsive centre's field adds to it. Marcus's is (released − λ)²/4λ, for the mean relaxation energy λ, where the two are within twofold. A capture is inverted if it releases more than the final charge's relaxation energy. Light's energies are vertical ones, between the level and that band's edge. They're given where they lie in the gap and both charges keep the carrier on the defect, and don't show that it glows. A width is at half height, for a Gaussian. It takes one vibration along the line for all those in the cell, and so is narrower than they would give wherever soft and stiff ones both take part. A cross-section is for direct capture by many phonons alone, into one final structure, and is the coefficient over √(3kT/m), with the density-of-states mass. It leaves out capture through excited or hydrogen-like states, other vibrations, Auger capture and light, so a real one can be far larger. The carrier is taken to be in its band, though many oxides trap holes by themselves. A host's atom between the sites, with an empty site beside it, has sometimes just swung aside by about 1 Å, with its bonds whole. A small v is a vacancy.", "notes_with_values_in_HSE06_unless_they_name_another_method": ["Some of these results are doubtful; see the notes after them."], "band_gap_eV": {"HSE06": 1.09, "DD-r²SCAN": 1.1, "HISS": 1.35, "r²SCAN": 0.77}, "level_above_valence_band_eV": {"HSE06": 0.32, "DD-r²SCAN": 0.35, "HISS": 0.4, "r²SCAN": 0.3}, "distance_between_the_minima_u½Å": {"HSE06": 1.93, "DD-r²SCAN": 1.82, "HISS": 1.64, "r²SCAN": 1.72}, "longest_move_of_an_atom_Å": {"HSE06": 0.08, "DD-r²SCAN": 0.08, "HISS": 0.08, "r²SCAN": 0.07}, "states": [{"charge": 0, "net_spin_μB": 1, "structure_in_HSE06": "One Co lies on a 4-fold site of Si, with 4 Ge at 2.39 Å.", "relaxation_energy_eV": {"HSE06": 0.06, "DD-r²SCAN": 0.06, "HISS": 0.1, "r²SCAN": 0.04}, "phonon_energy_meV": {"HSE06": 13, "DD-r²SCAN": 13, "HISS": 18, "r²SCAN": 8}, "Huang_Rhys_factor": {"HSE06": 4.8, "DD-r²SCAN": 4.3, "HISS": 5.4, "r²SCAN": 4.7}}, {"charge": -1, "net_spin_μB": 2, "structure_in_HSE06": "One Co lies on a 4-fold site of Si, with 4 Ge at 2.37 to 2.38 Å.", "relaxation_energy_eV": {"HSE06": 0.08, "DD-r²SCAN": 0.08, "HISS": 0.12, "r²SCAN": 0.06}, "phonon_energy_meV": {"HSE06": 14, "DD-r²SCAN": 14, "HISS": 19, "r²SCAN": 13}, "Huang_Rhys_factor": {"HSE06": 6.0, "DD-r²SCAN": 5.5, "HISS": 5.9, "r²SCAN": 4.2}}], "electron_capture": {"reaction": "Co_Si(0) + e⁻ → Co_Si(-1)", "centre": "neutral", "energy_released_eV": {"HSE06": 0.77, "DD-r²SCAN": 0.75, "HISS": 0.96, "r²SCAN": 0.47}, "barrier_rests_on_an_extended_curve_in": "HSE06, DD-r²SCAN, HISS and r²SCAN", "barrier_on_the_curves_eV": {"HSE06": 1.63, "DD-r²SCAN": 1.63, "HISS": 1.39, "r²SCAN": 0.74}, "Marcus's_barrier_eV": {"HSE06": 1.69, "DD-r²SCAN": 1.75, "HISS": 1.68, "r²SCAN": 0.95}, "emitted_light_eV": {"HSE06": 0.69, "DD-r²SCAN": 0.67, "HISS": 0.84, "r²SCAN": 0.42}, "its_width_at_0_K_eV": {"HSE06": 0.08, "DD-r²SCAN": 0.08, "r²SCAN": 0.07}, "absorbed_light_that_frees_the_carrier_eV": {"HSE06": 0.84, "DD-r²SCAN": 0.81, "HISS": 1.05, "r²SCAN": 0.51}, "doubts_on_the_cross_section": "In HSE06 the capture releases over three times its relaxation energy, where one vibration gives far too little, and other routes usually take over. The coupling is that of one of several orbitals of nearly the same energy, so the carrier's own may differ.", "direct_multiphonon_cross_section_at_300_K_cm²": {"HSE06": "under 1e-24", "DD-r²SCAN": "under 1e-24", "HISS": "under 1e-24", "r²SCAN": 5.3e-24}, "in_HSE06": {"coupling_eV_per_u½Å": 0.0059, "coupling_taken_at": "Co_Si(0)", "Sommerfeld_factor_at_300_K": 1.0}}, "hole_capture": {"reaction": "Co_Si(-1) + h⁺ → Co_Si(0)", "centre": "attractive", "energy_released_eV": {"HSE06": 0.32, "DD-r²SCAN": 0.35, "HISS": 0.4, "r²SCAN": 0.3}, "barrier_rests_on_an_extended_curve_in": "HSE06, HISS and r²SCAN", "barrier_on_the_curves_eV": {"HSE06": "0.2 to 0.9, by where the extension begins", "DD-r²SCAN": "not found, as the level stops moving", "HISS": "0.2 to 0.4, by where the extension begins", "r²SCAN": "0.6 to 1.0, by where the extension begins"}, "Marcus's_barrier_eV": {"HSE06": 0.21, "DD-r²SCAN": 0.3, "HISS": 0.19, "r²SCAN": 0.33}, "emitted_light_eV": {"HSE06": 0.26, "DD-r²SCAN": 0.29, "HISS": 0.3, "r²SCAN": 0.26}, "its_width_at_0_K_eV": {"HISS": 0.08, "r²SCAN": 0.05}, "absorbed_light_that_frees_the_carrier_eV": {"HSE06": 0.4, "DD-r²SCAN": 0.42, "HISS": 0.51, "r²SCAN": 0.36}, "no_cross_section": "The curves give none."}, "agreement_between_methods": {"the_level_lies": {"in the gap's lower half": "HSE06, DD-r²SCAN, HISS and r²SCAN"}, "the_electron's_capture_is": {"inverted": "HSE06, DD-r²SCAN, HISS and r²SCAN"}, "the_hole's_capture_is": {"inverted": "HSE06, DD-r²SCAN, HISS and r²SCAN"}, "range_of_λ_among_the_hybrids_as_percent_of_its_mean": 49}, "atoms_in_HSE06": {"orbital_that_takes_the_carrier": "By Löwdin's projections at x = 0.5 and one k-point, which can make like atoms differ, it has 19% on Ge3 (mostly p), 12% on Ge4 (mostly p), 6% on Ge2 (mostly p) and 5% on Co1 (mostly d), and 16% on the half of the atoms that is furthest from the defect.", "bonds_and_near_distances_that_change_most_Å_from_0_to_-1": ["Ge2–Si2 2.424 → 2.406", "Ge3–Si3 2.424 → 2.406", "Si5–Ge4 2.389 → 2.371", "Ge1–Si1 2.425 → 2.407", "Ge3–Si6 2.388 → 2.406", "Ge3–Si4 2.389 → 2.372"], "columns": "atom | place at x = 0, in Å from the defect's middle | move to x = 1, in Å | moments at x = 0 and 1, in μB", "nearest_atoms": ["Co1 | 0.00 0.00 0.00 | 0.00 0.00 0.00 | 2.01 2.18", "Ge1 | 1.35 1.35 -1.44 | 0.05 -0.04 0.04 | -0.09 -0.03", "Ge2 | -1.35 1.35 1.44 | -0.05 -0.04 -0.04 | -0.10 -0.03", "Ge3 | 1.35 -1.35 1.44 | 0.06 0.04 -0.04 | -0.10 -0.03", "Ge4 | -1.35 -1.35 -1.44 | -0.05 0.04 0.04 | -0.10 -0.03", "Si1 | 2.73 2.73 -0.01 | 0.03 0.00 -0.01 | -0.03 -0.01", "Si2 | -2.73 2.73 0.01 | -0.03 0.00 0.01 | -0.03 0.00", "Si3 | 2.73 -2.73 0.01 | 0.03 0.00 0.01 | -0.03 0.00", "Si4 | 2.78 0.00 2.80 | 0.03 -0.01 0.01 | -0.01 0.01", "Si5 | -2.78 0.00 -2.80 | -0.03 -0.01 -0.01 | -0.01 0.01", "Si6 | 0.00 -2.78 2.80 | 0.03 0.04 -0.04 | -0.01 0.00"]}, "curves_in_HSE06": {"columns": "x | Q in u½Å | the cell's energy in eV above its own minimum, of Co_Si(0) | of Co_Si(-1). Brackets mark a point that the curve leaves out, as one charge's electrons are changing their state there or before it, and a dash one that wasn't obtained.", "points": ["-5.37 | -10.35 | 2.600 | –", "-3.98 | -7.68 | 1.405 | –", "-2.66 | -5.14 | 0.613 | –", "-1.38 | -2.65 | 0.157 | (0.243)", "0.00 | 0.00 | 0.000 | 0.082", "0.25 | 0.48 | 0.005 | 0.046", "0.50 | 0.96 | 0.018 | 0.020", "0.75 | 1.45 | 0.039 | 0.005", "1.00 | 1.93 | (0.063) | 0.000", "2.29 | 4.42 | (0.220) | 0.140", "3.68 | 7.10 | (0.663) | 0.599", "5.11 | 9.85 | – | 1.399", "6.61 | 12.75 | – | 2.599"]}, "host_crystal": {"primitive_cell_Å": ["2.7734 -2.7734 0.0000", "-2.7734 0.0000 -2.7734", "2.7734 2.7734 0.0000"], "supercell_matrix": [[3, 6, 3], [3, 0, 3], [3, 0, -3]], "nearest_image_Å": 16.6, "means_over_directions_in_HSE06": {"optical_permittivity": 12.37, "static_permittivity": 12.4}, "masses_of_one_band_and_valley_in_HSE06": {"electron": {"density_of_states": 0.33, "harmonic_mean": 0.26}, "hole": {"density_of_states": 0.46, "harmonic_mean": 0.16}}}, "notes_on_the_results": {"notes_with_values_in_HSE06_unless_they_name_another_method": ["Co_Si(0) has opposed moments, and may be a broken-symmetry stand-in for its true spin state.", "In HSE06 the range of the hole's barrier includes an extension from a point at which two orbitals seem to mix, which tends to be too high.", "In HSE06, DD-r²SCAN and HISS the carrier changes its orbital on the defect between the minima. The curves keep to one orbital, so barriers beyond that change are less sure.", "In DD-r²SCAN the level stops moving along the line before it reaches the valence band. An excited state, which an extended curve may follow, or other motions could still take it there, so this doesn't show that holes are captured slowly."]}, "run_times": ["HSE06 relaxation and search for lower electronic states in our DFT code, 3 runs (216 atoms): 46 to 86 s each on one H200.", "HSE06 in our DFT code: both charges' relaxations, the points of both curves, and the searches for lower electronic states (216 atoms): 538 s on one H200.", "HSE06 relaxation of the perfect supercell, and band edges in the primitive cell, in our DFT code (216 atoms): 18 s on one H200.", "HSE06 electron–phonon couplings with the band edges in our DFT code (216 atoms): 507 s on one H200.", "DD-r²SCAN in our DFT code: both charges' relaxations, the points of both curves, and the searches for lower electronic states (216 atoms): 920 s on one H200.", "DD-r²SCAN relaxation of the perfect supercell, and band edges in the primitive cell, in our DFT code (216 atoms): 23 s on one H200.", "HISS in our DFT code: both charges' relaxations, the points of both curves, and the searches for lower electronic states (216 atoms): 785 s on one H200.", "HISS relaxation of the perfect supercell, and band edges in the primitive cell, in our DFT code (216 atoms): 36 s on one H200.", "r²SCAN in our DFT code: both charges' relaxations, the points of both curves, and the searches for lower electronic states (216 atoms): 3,208 s on 32 vCPUs (AMD EPYC).", "r²SCAN relaxation of the perfect supercell, and band edges in the primitive cell, in our DFT code (216 atoms): 63 s on 32 vCPUs (AMD EPYC)."]}